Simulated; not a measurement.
{"formula": "Cu2MgSiSe2S2", "space_group": "C2", "property": "Seebeck coefficient against doping and temperature", "of": {"carriers": "electrons"}, "method": {"name": "Boltzmann equation at a constant relaxation time, on r²SCAN's bands with spin–orbit coupling", "program": "The DFT code and BoltzTraP2 26.3.1", "known_error": "In our only tests with gaps over 1 eV in r²SCAN, on three oxides and TiCoSb, whose gaps reach 2.2 eV, it fell short of all 14 measured coefficients, typically by a third."}, "notes": ["BoltzTraP2 interpolated the bands from 400 k-points that symmetry leaves distinct, and misses further points near the edges by about 1 meV.", "Each mass is that of one parabolic band with as many electrons and the same conductivity or Seebeck coefficient.", "The values without an axis are for grains of all orientations side by side. In so low a symmetry the axes are the conductivity's principal ones, which are found anew at each doping and temperature.", "While one sign of carrier conducts, the coefficient depends on how the relaxation time changes with energy, and not on its length. The second set of values has scattering in proportion to the density of states, which in doped crystals missed measurements by more, nearly always falling short, and sometimes had the wrong sign.", "Doping only moves the Fermi level in the static crystal's bands, which is crude at 10²¹ per cm³. Phonon drag and polarons are left out, and whether the crystal can be so doped or so heated isn't calculated.", "The remaining notes are on the crystal's structure and ground state.", "r²SCAN puts Cu's and Ag's filled d levels too high, so such a compound's gap is typically 0.6 to 1.1 eV too narrow, and can close."], "caution": "Some of these results are doubtful; see the notes after them.", "structure": {"cell": {"a": 11.84, "b": 5.529, "c": 5.541, "beta": 117.09}, "sites": [["Cu", "4c", 0.2504, 0, 0.2787], ["Mg", "2a", 0, 0.5118, 0], ["Si", "2b", 0, 0.9853, 0.5], ["Se", "4c", 0.1303, 0.2221, 0.8578], ["S", "4c", 0.1239, 0.7693, 0.3985]], "relaxed_in": "r²SCAN", "starting_structure": "a calculated one from the Open Quantum Materials Database"}, "values": {"net_doping_per_cm3": [1e+18, 1e+19, 1e+20, 1e+21], "seebeck_coefficient_microvolt_per_K": {"300 K": [-301, -127, -34, null], "600 K": [-394, -206, -81, null], "900 K": [-468, -278, -145, null]}, "seebeck_coefficient_with_scattering_by_density_of_states_microvolt_per_K": {"300 K": [-249, -86, -4, null], "600 K": [-336, -150, -12, null], "900 K": [-391, -198, -38, null]}, "seebeck_coefficient_by_axis_microvolt_per_K": {"best conducting": {"300 K": [-301, -127, -34, null], "600 K": [-394, -206, -84, null], "900 K": [-471, -281, -151, null]}, "second": {"300 K": [-301, -127, -34, null], "600 K": [-394, -206, -83, null], "900 K": [-470, -280, -150, null]}, "third": {"300 K": [-301, -126, -34, null], "600 K": [-393, -204, -77, null], "900 K": [-463, -272, -131, null]}}, "conductivity_over_relaxation_time_1e18_per_ohm_m_s": {"300 K": [0.12, 1.1, 8.5, null], "600 K": [0.11, 1.1, 7.9, null], "900 K": [0.093, 0.9, 6.8, null]}, "conductivity_over_relaxation_time_by_axis_1e18_per_ohm_m_s": {"best conducting": {"300 K": [0.13, 1.2, 8.9, null], "600 K": [0.11, 1.1, 8.3, null], "900 K": [0.098, 0.94, 7.3, null]}, "second": {"300 K": [0.12, 1.2, 8.8, null], "600 K": [0.11, 1.1, 8.2, null], "900 K": [0.096, 0.92, 7.1, null]}, "third": {"300 K": [0.11, 1.1, 7.8, null], "600 K": [0.1, 0.98, 7.2, null], "900 K": [0.086, 0.82, 6.1, null]}}, "undoped_seebeck_coefficient_microvolt_per_K": {"900 K": -668}, "undoped_seebeck_coefficient_with_scattering_by_density_of_states_microvolt_per_K": {"900 K": -907}, "undoped_seebeck_coefficient_by_axis_microvolt_per_K": {"best conducting": {"900 K": -640}, "second": {"900 K": -642}, "third": {"900 K": -732}}, "undoped_conductivity_over_relaxation_time_1e18_per_ohm_m_s": {"900 K": 0.00024}, "undoped_conductivity_over_relaxation_time_by_axis_1e18_per_ohm_m_s": {"best conducting": {"900 K": 0.00026}, "second": {"900 K": 0.00025}, "third": {"900 K": 0.00022}}, "undoped_carriers_of_each_sign_per_cm3": {"900 K": 2200000000000000.0}, "fermi_level_above_the_conduction_band_bottom_eV": {"300 K": [-0.02, 0.06, 0.29, null], "600 K": [-0.11, 0.03, 0.27, null], "900 K": [-0.22, -0.03, 0.22, null]}, "conductivity_mass_in_electron_masses": {"300 K": [0.23, 0.25, 0.33, null], "600 K": [0.26, 0.27, 0.36, null], "900 K": [0.3, 0.31, 0.41, null]}, "seebeck_mass_in_electron_masses": {"300 K": [0.22, 0.23, 0.25, null], "600 K": [0.23, 0.23, 0.31, null], "900 K": [0.27, 0.28, 0.42, null]}, "highest_power_factor_over_relaxation_time_1e10_W_per_m_K2_s": {"300 K": 5.5, "600 K": 25, "900 K": 51}, "doping_at_that_power_factor_per_cm3": {"300 K": 5e+20, "600 K": 7e+20, "900 K": 9e+20}, "seebeck_coefficient_at_that_power_factor_microvolt_per_K": {"300 K": -49, "600 K": -96, "900 K": -126}, "with_a_coefficient_of_at_least_100_microvolt_per_K": {"highest_power_factor_over_relaxation_time_1e10_W_per_m_K2_s": {"300 K": 1.9, "600 K": 5.1}, "doping_at_that_power_factor_per_cm3": {"300 K": 9e+18, "600 K": 3e+19}, "seebeck_coefficient_at_that_power_factor_microvolt_per_K": {"300 K": -137, "600 K": -130}}, "gap_of_these_bands_eV": 1.67}, "ground_state": {"method": "r²SCAN", "program": "dft", "energy_above_hull_meV_per_atom": 22, "magnetic_order": "none"}, "notes_on_the_results": {"notes": ["The bands have a gap of 1.67 eV, against a gap of 1.68 eV without spin–orbit coupling.", "Within 0.3 eV of their bottom, the conduction bands have minima at Γ (one valley).", "The undoped values hang on the gap, and the coefficient above all on the assumption that electrons and holes have the same relaxation time. At 900 K they hold only for a perfect crystal, since a real one's defects can outnumber so few carriers. At 900 K the coefficient can be tens of μV/K off, since the sums count no state over 18 kT from the Fermi level. At 300 and 600 K the gap is too wide for the sums to give them.", "A null Seebeck coefficient at one doping is where the Fermi level would lie over 0.5 eV beyond the gap, which wasn't calculated.", "The highest power factor is sought among the dopings of 10¹⁷ to 10²¹ per cm³ that give the coefficient the carriers' own sign, and leave the Fermi level within 0.5 eV of the gap. At 300, 600 and 900 K it is still rising at one of those limits. At 300 and 600 K its coefficient is under 100 μV/K in size, so the carriers' own conduction of heat would leave a poor thermoelectric."]}, "run_times": {"this_property": ["r²SCAN+SOC single point with band energies, 3 runs (8 atoms, 60 k-points): from 18 s (bands at 72 k-points) to 44 s (bands at 264 k-points) on 16 vCPUs (AMD EPYC), summing to 82 s.", "BoltzTraP2, band interpolation and Boltzmann transport (8 atoms, 16 bands, 400 irreducible k-points): 10 s on 4 vCPUs (Intel Xeon).", "BoltzTraP2, band interpolation and search for valleys (8 atoms, 16 bands, 400 irreducible k-points): 4 s on 4 vCPUs (Intel Xeon).", "Together these used 23 vCPU-minutes."]}}